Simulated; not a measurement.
{"formula": "AlNbBr8", "space_group": "Cmcm", "property": "Bader charges", "method": {"name": "r²SCAN+rVV10, with Bader's analysis of the density", "program": "our DFT code", "known_error": "In our tests on over 100 crystals, our DFT code's and VASP's mean charges of an element differed by 0.01 e in the median, and by about 0.3 e at most, in perchlorates, where our DFT code's match a calculation with all the electrons."}, "notes": ["Sites are numbered by element in the order of the structure's list, and are given only where an element's atoms differ by 0.05 e or more.", "A Bader charge is not an oxidation state: in a salt it's usually smaller, and in an alloy it also counts how the atoms share the space.", "Our own script averages the atoms' charges, and gives any maximum of the density on a bond between two like atoms of a non-metal or metalloid to those atoms."], "caution": "The crystal's structure or ground state is in some doubt; see the notes after the results.", "values": {"mean_charges_e": {"Al": 2.36, "Nb": 2.11, "Br": -0.56}, "charges_of_unlike_sites_e": {"Br1": -0.77, "Br2": -0.43, "Br3": -0.7, "Br4": -0.34}, "mean_basin_volumes_Å3": {"Al": 5.3, "Nb": 12.5, "Br": 37.2}}, "structure": {"cell": {"a": 8.193, "b": 17.986, "c": 8.574}, "sites": [["Al", "4c", 0, 0.1859, 0.25], ["Nb", "4c", 0, 0.3922, 0.25], ["Br", "8f", 0, 0.1166, 0.0294], ["Br", "8f", 0, 0.3695, 0.5336], ["Br", "8g", 0.2203, 0.2709, 0.25], ["Br", "8g", 0.226, 0.4765, 0.25]], "relaxed_in": "r²SCAN+rVV10", "starting_structure": "a calculated one from the Materials Project"}, "ground_state": {"method": "r²SCAN+rVV10", "program": "our DFT code", "energy_above_hull_meV_per_atom": 2, "magnetic_order": "none"}, "notes_on_the_results": {"notes": ["The remaining notes are on the crystal's structure and ground state.", "In our tests on crystals of molecules, so narrow a gap in r²SCAN+rVV10 was typically 25 to 40% narrower than HSE06's."]}, "run_times": {"this_property": ["Our DFT code, r²SCAN+rVV10 single point with Bader charges (20 atoms, 90 k-points): 22 s on 16 vCPUs (AMD EPYC)."]}}